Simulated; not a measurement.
{"step": "AlH(acac)* → Al(acac)* + H*", "abbreviations": {"acac": "acetylacetonate, C5H7O2"}, "face": "Mo(110)", "about": "Part of a network of reactions for the thermal atomic layer deposition of Mo on itself. The slab was cut from the crystal at rev-vdW-DF2's lattice (a = 3.149 Å), and is 6.7 Å thick, with its lowest 50% of atoms held. In rev-vdW-DF2's tests of this slab with Cl, CO and an adatom, a finer k-mesh than the energies' moved an energy of adsorption by up to 0.03 eV (1.5%), a wider cell (where the site was the same) by 0.02 eV (0.8%), and more held layers by 0.02 eV (0.9%), where the percentages are of those energies' mean size. ", "method": "Plane-wave PAW DFT in our DFT code. rev-vdW-DF2 made the structures and vibrations, from starts that learned potentials proposed, and r²SCAN+rVV10, optB88-vdW and RPBE are single points on those structures. optB88-vdW is close kin to rev-vdW-DF2, so their agreement shows little, and RPBE has no dispersion, so it binds large fragments too weakly. A star marks what is adsorbed. Each fragment is alone in its cell on a clean face, where a film that grows is crowded and rough. Energies are electronic, with no zero-point energy unless they say so. The slab is Mo64, with its lowest 32 atoms held, in a cell of 1.12 nm² by 25 Å, with a dipole correction. Its k-mesh is 2×2 shifted for structures and 3×3 for energies, which are extrapolated from a Gaussian smearing of 0.2 eV. Each energy had a search for lower electronic states. rev-vdW-DF2's also tested for a magnet, and the other methods have spin only where it found one. Wavenumbers are with the slab held still, so by the reduced mass the stretch of a bond to one of its atoms is too low, by up to about half where that atom is much the lighter. Reactants and products are each at their lowest found, and apart, from runs that aren't among those timed here. Atoms count as bonded within 1.22 times the sum of their covalent radii plus 0.1 Å, and hollows of different stacking aren't told apart.", "search": "The learned potential PET-MAD began 18 scans and 40 guesses with the bonds half made, and refined the lowest, which it also tried at 24 other places. Another learned potential climbed from 32 copies of the lowest tops. DFT tried 2 of the lowest paths, and a lower one may exist. Moves between sites and conformers are taken to be faster than the step. One calculator jumped between all these structures, which is the likely cause of any warning on its trajectory's energy.", "known_errors": ["Against 15 barriers of small molecules on Ru, Rh, Ir and NiAl, derived from measurements (three are those of functionals that match molecular beams, one of them RPBE), the mean absolute error was 0.41 eV (46% of the mean size) in rev-vdW-DF2, 0.50 (55%) in r²SCAN+rVV10, 0.35 (39%) in optB88-vdW and 0.16 (18%) in RPBE. On average rev-vdW-DF2 put the 7 from the gas 0.56 eV (77%) too low, the 5 splittings on the surface 0.29 eV (31%) too low and the 3 recombinations 0.28 eV (22%) too high. In rev-vdW-DF2, 29 differences between them of over 0.2 eV (0.87 on average) were 58% off, and 86% had the right sign. So rev-vdW-DF2 missed our pass mark (0.2 eV and 25%, with differences under 50% off and 85% right in sign). RPBE met it. Trends between faces are barely tested. No measured case had a halogen, a precursor or a large ligand, or was on Mo or a silicide.", "In all 26 whole reactions that were checked against tabulated enthalpies (of metal halides, carbonyls and RuO₄), all four methods put the way from the gaseous precursor to the film too far uphill, by a mean 1.6 to 1.9 eV a molecule (47% to 57% of the mean size). Their spread doesn't show this error, and how it's shared among the steps is unknown.", "A random 162 steps were searched again on PET-MAD alone, about three times as hard and from another seed. In rev-vdW-DF2 its top was over 0.1 eV lower (about 14% of a typical barrier) in 24, and that much higher in 11. Only 10 of the lower ones were converged saddles that lead to the products, and those were at most 0.5 eV lower.", "As a test of the program alone, VASP made r²SCAN+rVV10 single points on the same structures for 1099 steps of smaller fragments without spin. Its barriers differed from our DFT code's by a mean 0.004 eV (0.6% of their mean size), and by at most 0.03."], "outcome": "On the lowest proposed path DFT found no saddle, and its start relaxed straight to the products. The top is no stationary point: DFT relaxed it with its reacting coordinates held where PET-MAD's path was highest, and with springs on any other bond within the adsorbate that was about to part.", "top_above_the_reactants_eV": {"rev-vdW-DF2": 0.12, "r²SCAN+rVV10": 0.1, "optB88-vdW": 0.18, "RPBE": 0.19, "range": "0.09 eV, 61% of their mean size (0.08 eV without RPBE)"}, "reaction_energy_eV": {"rev-vdW-DF2": -0.3, "r²SCAN+rVV10": -0.31, "optB88-vdW": -0.24, "RPBE": -0.2, "range": "0.11 eV, 42% of their mean size (0.07 eV without RPBE)", "signs": "agree"}, "rates": {"about": "By transition-state theory, at kT/h over the highest in free energy of the top and the two sides, with no tunnelling, diffusion or count of equivalent paths. Where two fragments meet, a constant is per site, and is to be multiplied by both coverages. The adsorbate's atoms vibrate harmonically on a rigid slab, with imaginary modes and those under 50 cm⁻¹ raised to that, which understates the entropy of what is loosely bound.", "°C": [200, 300, 400], "forward": {"rev-vdW-DF2_zero_point_change_to_the_top_eV": -0.03, "rev-vdW-DF2_prefactor_over_the_top_at_300_°C_per_s": "5.0e+12", "log10_rate_constant_per_s": {"rev-vdW-DF2": [11.7, 11.9, 12.0], "r²SCAN+rVV10": [11.9, 12.0, 12.2], "optB88-vdW": [11.1, 11.4, 11.6], "RPBE": [11.0, 11.3, 11.5], "range": [0.9, 0.7, 0.7], "range_without_RPBE": [0.8, 0.6, 0.6]}}, "backward": {"rev-vdW-DF2_zero_point_change_to_the_top_eV": -0.02, "rev-vdW-DF2_prefactor_over_the_top_at_300_°C_per_s": "7.4e+12", "log10_rate_constant_per_s": {"rev-vdW-DF2": [8.5, 9.3, 9.8], "r²SCAN+rVV10": [8.6, 9.4, 9.9], "optB88-vdW": [8.6, 9.4, 9.9], "RPBE": [8.8, 9.5, 10.1], "range": [0.3, 0.2, 0.3], "range_without_RPBE": [0.1, 0.1, 0.1]}}}, "in_rev-vdW-DF2": {"apart": {"AlH(acac)*": "Al to 3 Mo; C to 1 Mo (×2); H to 1 Mo (×2); C to 3 Mo; O to 1 Mo (×2); C to 2 Mo", "Al(acac)*": "Al to 3 Mo; C to 1 Mo (×2); H to 1 Mo; C to 3 Mo; O to 1 Mo (×2); C to 2 Mo", "H*": "H to 3 Mo"}, "along_the_path": {"top": {"eV_against_the_top_on_the_structures_mesh": 0.0, "parting_Al1–H16_Å": 1.8, "bonded": "Al to 3 Mo; C to 1 Mo (×3); H to 1 Mo (×2); C to 2 Mo; O to 1 Mo (×2)"}, "after": {"eV_against_the_top_on_the_structures_mesh": -0.43, "parting_Al1–H16_Å": 3.31, "bonded": "Al to 3 Mo; C to 1 Mo (×2); H to 1 Mo; C to 3 Mo; O to 1 Mo (×2); C to 2 Mo; H to 3 Mo"}}, "at_the_top": {"bonds_to_the_slab_Å": {"Al1–Mo(s)": [2.56, 2.66, 2.76], "C2–Mo(s)": [2.59], "H5–Mo(s)": [2.04], "C6–Mo(s)": [2.49, 2.63], "O7–Mo(s)": [2.2], "C8–Mo(s)": [2.27], "C10–Mo(s)": [2.46], "O15–Mo(s)": [2.21], "H16–Mo(s)": [1.87]}, "own_bonds_Å": {"C2–H5": 1.16, "C2–C6": 1.51, "Al1–O7": 1.84, "C6–O7": 1.42, "C6–C8": 1.46, "C8–C10": 1.43, "C10–C11": 1.5, "Al1–O15": 1.83, "C10–O15": 1.41, "Al1–H16": 1.8}, "bader_charge_e": -0.97, "bader_charges_e": {"Al1": 1.73, "C2": -0.04, "C6": 0.25, "O7": -1.27, "C8": -0.17, "C10": 0.3, "C11": -0.01, "O15": -1.29}, "work_function_eV": {"clean": 4.84, "with_it": 3.77}, "d_band_centre_of_the_bonded_atoms_when_clean_eV": -0.21, "largest_move_of_a_slab_atom_Å": 0.13, "wavenumbers_cm-1": "119i 88 131 146 170 183 223 254 268 269 296 307 339 359 370 379 431 486 556 583 640 682 807 813 919 953 966 998 1036 1045 1137 1172 1229 1298 1331 1342 1364 1381 1409 1476 1522 2270 2570 2928 2962 3031 3036 3064", "structure_Å": "Al1 0.00 0.00 2.06; C2 2.45 -3.36 2.67; H3 2.15 -4.21 3.30; H4 3.06 -2.65 3.23; H5 3.22 -3.83 1.94; C6 1.26 -2.65 2.08; O7 1.35 -1.24 2.21; C8 -0.04 -3.28 2.35; H9 -0.03 -4.23 2.88; C10 -1.29 -2.62 2.17; C11 -2.52 -3.24 2.77; H12 -3.46 -3.12 2.14; H13 -2.38 -4.31 2.99; H14 -2.80 -2.71 3.70; O15 -1.37 -1.21 2.19; H16 1.18 1.35 1.88; Mo(s) 1.56 -1.03 0.03; Mo(s) 0.57 1.59 0.13; Mo(s) -1.35 -1.01 0.00; Mo(s) 2.41 -3.58 0.09; Mo(s) -0.35 -3.59 0.12"}}, "run_times": ["a search for a fragment's poses with the learned potential PET-MAD (80 atoms): 714 s on 16 vCPUs (Intel Xeon).", "a search for a step's saddles with the learned potential PET-MAD (80 atoms): 846 s on 16 vCPUs (Intel Xeon).", "rev-vdW-DF2 search for a saddle and its ends in our DFT code, with the learned potential PET-MAD choosing the steps (80 atoms): 1,712 s on 16 vCPUs (AMD EPYC).", "rev-vdW-DF2 relaxation of a slab in our DFT code (64 atoms): 29 s on 16 vCPUs (AMD EPYC).", "rev-vdW-DF2 single point on a slab in our DFT code, with a search for lower electronic states, 3 runs (64 to 80 atoms): 20 to 1,369 s each on 16 vCPUs (AMD EPYC, Intel Xeon).", "r²SCAN+rVV10 single point on a slab in our DFT code, with a search for lower electronic states, 2 runs (64 to 80 atoms): 166 to 407 s each on 16 vCPUs (AMD EPYC, Intel Xeon).", "optB88-vdW single point on a slab in our DFT code, with a search for lower electronic states, 2 runs (64 to 80 atoms): 41 to 65 s each on 16 vCPUs (AMD EPYC).", "RPBE single point on a slab in our DFT code, with a search for lower electronic states, 2 runs (64 to 80 atoms): 45 to 190 s each on 16 vCPUs (AMD EPYC, Intel Xeon).", "searches for saddles and their ends with a learned potential, and not DFT (80 atoms): 22 s on one shared H100.", "rev-vdW-DF2 force constants of an adsorbate by finite differences in our DFT code, 3 runs (80 atoms): 525 to 600 s each on 16 vCPUs (AMD EPYC, Intel Xeon)."]}